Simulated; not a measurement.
{"step": "Ru(acac)2(CO)2* → Ru(CH3C(O)CHC(CH2)O)(acac)(CO)2* + H*", "covered_by": "O*, 8 in the cell, or 5.0 a nm²", "abbreviations": {"acac": "acetylacetonate, C5H7O2"}, "face": "Ru(0001)", "about": "Part of a network of reactions for the thermal atomic layer deposition of Ru on itself. The slab was cut from the crystal at rev-vdW-DF2's lattice (a = 2.711, c = 4.276 Å), and is 6.4 Å thick, with its lowest 50% of atoms held. In rev-vdW-DF2's tests of this slab with Cl, CO and an adatom, a finer k-mesh than the energies' moved an energy of adsorption by up to 0.01 eV (0.5%), a wider cell (where the site was the same) by 0.01 eV (0.6%), and more held layers by 0.07 eV (3.3%), where the percentages are of those energies' mean size.", "method": "Plane-wave PAW DFT in our DFT code. rev-vdW-DF2 made the structures and vibrations, from starts that learned potentials proposed, and r²SCAN+rVV10, optB88-vdW and RPBE are single points on those structures. optB88-vdW is close kin to rev-vdW-DF2, so their agreement shows little. RPBE has no dispersion, so it binds large fragments too weakly, to the slab and to each other. A star marks what is adsorbed. Energies are electronic, with no zero-point energy unless they say so. PET-MAD ran with D3 dispersion. The slab is Ru100, with its lowest 50 atoms held, in a cell of 1.59 nm² by 27.5 Å, with a dipole correction. Its k-mesh is 2×2 shifted for structures and 3×3 shifted for energies, which are extrapolated from a Gaussian smearing of 0.2 eV. Each energy had a search for lower electronic states. rev-vdW-DF2's also tested for a magnet, and the other methods have spin only where it found one. In a bond or a structure the slab's atoms are marked (s) and the layer's (l), and z is from the slab's highest atom under the layer alone. Atoms count as bonded within 1.22 times the sum of their covalent radii plus 0.1 Å, and hollows of different stacking aren't told apart. Wavenumbers are with the slab held still, so by the reduced mass the stretch of a bond to one of its atoms is too low, by up to about half where that atom is much the lighter. The layer is held still too, so the stretch of a heavy atom's bond to one of its light atoms can be several times too low. The layer's copies are spectators, and whatever the equation names is added to them. Every structure has that same count, which stay whole on the slab but are arranged anew, and its energy is taken against the layer alone, as its own search arranged it, which needn't be the lowest way. What is added can squeeze the spectators into the rest of a small cell, which can cost more than on a wide face at this coverage. Only a metal atom that is added, bare or in a complex, may bond to spectators, and not if one of its ligands is their like. Any other bond to one counts as another species, and so as another step. Whether such a layer would form, or last at a process's temperature, isn't tested here. Each reactant and product is at its lowest found, in a cell of its own with the whole layer. But Ru(acac)2(CO)2* was sought by landing the free molecule, so a lower form may lie behind a barrier. A path may pass through such a form, and the values still count from the given one.", "the_layer_alone_in_rev-vdW-DF2": {"copies_by_their_bonds": {"O to 3 Ru": 8}}, "search": "The learned potential PET-MAD began 18 scans and 40 guesses with the bonds half made, tried tops in 64 further arrangements of the spectators, and refined the lowest. DFT tried 3 of its lowest paths, and a lower one may exist. Moves between sites, of the spectators too, are taken to be faster than the step.", "known_errors": ["Against 15 barriers of small molecules on Ru, Rh, Ir and NiAl, derived from measurements (three are those of functionals that match molecular beams, one of them RPBE), the mean absolute error was 0.41 eV (46% of the mean size) in rev-vdW-DF2, 0.50 (55%) in r²SCAN+rVV10, 0.35 (39%) in optB88-vdW and 0.16 (18%) in RPBE. On average rev-vdW-DF2 put the 7 from the gas 0.56 eV (77%) too low, the 5 splittings on the surface 0.29 eV (31%) too low and the 3 recombinations 0.28 eV (22%) too high. In rev-vdW-DF2, 29 differences between them of over 0.2 eV (0.87 on average) were 58% off, and 86% had the right sign. So rev-vdW-DF2 missed our pass mark (0.2 eV and 25%, with differences under 50% off and 85% right in sign). RPBE met it. Trends between faces are barely tested. No measured case had a halogen, a precursor or a large ligand, or was on Mo or a silicide.", "In all 26 whole reactions that were checked against tabulated enthalpies (of metal halides, carbonyls and RuO₄), all four methods put the way from the gaseous precursor to the film too far uphill, by a mean 1.6 to 1.9 eV a molecule (47% to 57% of the mean size). Their spread doesn't show this error, and how it's shared among the steps is unknown.", "That check is of clean faces. Among spectators only two values were checked, water's binding among O on Ru and CO's barrier to burning among O on Rh (with 0.44 of a layer, against the measured 0.5), and the mean absolute error was 0.18 eV (20% of the mean size) in rev-vdW-DF2, 0.33 (37%) in r²SCAN+rVV10, 0.18 (21%) in optB88-vdW and 0.27 (30%) in RPBE. These are too few for a pass.", "A lower arrangement may exist. A fragment that is no step's reactant has seldom had such a start.", "Of 161 random states and tops on covered faces, a search twice as long from another seed found one lower by over 0.1 eV for 29 (18%), by 1.12 eV at most, and only a higher one for 25. It found one for 1 of the 2 that had none.", "In 14 random cases with no spin in the narrower cells, VASP's r²SCAN+rVV10 gave the saddles' heights over their two ends within 0.008 eV of this program's on average (1.0% of their mean size), and 0.04 eV at worst."], "outcome": "The top is a saddle that was converged on DFT's forces, with a negative curvature along its mode. DFT relaxations from its two sides gave the structures before and after it. Those could stop at 0.05 eV/Å, so either may be a shelf and no true minimum.", "top_above_the_reactants_eV": {"covered": {"rev-vdW-DF2": 0.07, "r²SCAN+rVV10": 0.05, "optB88-vdW": 0.16, "RPBE": 0.2, "range": "0.15 eV, 125% of their mean size (0.11 eV without RPBE)"}, "clean": {"rev-vdW-DF2": 0.04, "r²SCAN+rVV10": 0.05, "optB88-vdW": 0.07, "RPBE": 0.06}}, "top_above_the_free_molecule_eV": {"covered": {"rev-vdW-DF2": -2.49, "r²SCAN+rVV10": -3.25, "optB88-vdW": -2.35, "RPBE": 1.23, "range": "4.48 eV, 192% of their mean size (0.90 eV without RPBE)", "signs": "differ, but only by RPBE's"}, "clean": {"rev-vdW-DF2": -2.84, "r²SCAN+rVV10": -3.65, "optB88-vdW": -2.69, "RPBE": 0.58}}, "rise_of_the_top_from_the_clean_face_eV": {"rev-vdW-DF2": 0.35, "r²SCAN+rVV10": 0.4, "optB88-vdW": 0.34, "RPBE": 0.65, "range": "0.31 eV, 71% of their mean size (0.06 eV without RPBE)", "signs": "agree"}, "rates": {"about": "By transition-state theory, at kT/h over the highest in free energy of the top and the two sides, with no tunnelling, diffusion or count of equivalent paths. Where two fragments meet, a constant is per site, and is to be multiplied by both coverages. The adsorbate's atoms vibrate harmonically on a rigid slab, with imaginary modes and those under 50 cm⁻¹ raised to that, which understates the entropy of what is loosely bound. They leave out the layer's own vibrations and the entropy of its arrangements. The products apart have no energy here, so no rise to them is counted.", "°C": [200, 300, 400], "forward": {"rev-vdW-DF2_zero_point_change_to_the_top_eV": -0.11, "rev-vdW-DF2_prefactor_over_the_top_at_300_°C_per_s": "1.7e+12", "log10_rate_constant_per_s": {"rev-vdW-DF2": [12.6, 12.5, 12.5], "r²SCAN+rVV10": [12.8, 12.7, 12.7], "optB88-vdW": [11.7, 11.8, 11.9], "RPBE": [11.2, 11.4, 11.6], "range": [1.6, 1.3, 1.1], "range_without_RPBE": [1.1, 0.9, 0.8]}}, "from_the_gas": {"about": "Of an ideal gas that is trapped at every collision, and then either leaves or takes this step, on 15 sites a nm². It assumes a free way to where the path begins, which may be a ready hole in the layer, so the real chance may be orders of magnitude lower.", "collisions_per_site_and_s_at_10_Pa": [4300.0, 3900.0, 3600.0], "log10_chance_per_collision_if_the_way_in_is_free": {"rev-vdW-DF2": [0.0, 0.0, 0.0], "r²SCAN+rVV10": [0.0, 0.0, 0.0], "optB88-vdW": [0.0, 0.0, 0.0], "RPBE": [-21.0, -18.9, -17.4], "range": [21.0, 18.9, 17.4], "range_without_RPBE": [0.0, 0.0, 0.0]}}}, "in_rev-vdW-DF2": {"apart": {"Ru(acac)2(CO)2*": "Ru to 1 Ru; O to 1 Ru (×3); C to 1 Ru (×2); H to 1 Ru"}, "along_the_path": {"before": {"eV_against_the_top_on_the_structures_mesh": -0.09, "parting_C11–H12_Å": 1.18, "bonded": "Ru to 1 Ru; O to 1 Ru (×3); C to 1 Ru (×3); H to 1 Ru"}, "top": {"eV_against_the_top_on_the_structures_mesh": 0.0, "parting_C11–H12_Å": 1.45, "bonded": "Ru to 1 Ru; O to 1 Ru (×3); C to 1 Ru (×4); H to 1 Ru"}, "after": {"eV_against_the_top_on_the_structures_mesh": -0.44, "parting_C11–H12_Å": 2.24, "bonded": "Ru to 1 Ru; O to 1 Ru (×3); C to 1 Ru (×3); H to 3 Ru"}}, "at_the_top": {"bonds_to_the_slab_Å": {"Ru1–Ru(s)": [2.91], "O7–Ru(s)": [2.11], "C8–Ru(s)": [2.2], "C10–Ru(s)": [2.49], "C11–Ru(s)": [2.3], "H12–Ru(s)": [1.71], "O15–Ru(s)": [2.1], "C32–Ru(s)": [1.93], "O33–Ru(s)": [2.31]}, "own_bonds_Å": {"C2–C6": 1.5, "Ru1–O7": 2.14, "C6–O7": 1.35, "C6–C8": 1.43, "C8–C10": 1.45, "C10–C11": 1.46, "Ru1–O15": 2.15, "C10–O15": 1.35, "C16–C20": 1.5, "Ru1–O21": 2.07, "C20–O21": 1.29, "C20–C22": 1.4, "C22–C24": 1.41, "C24–C25": 1.5, "Ru1–O29": 2.04, "C24–O29": 1.28, "Ru1–C30": 1.84, "C30–O31": 1.16, "Ru1–C32": 2.1, "C32–O33": 1.22}, "bader_charge_e": -0.71, "bader_charges_e": {"Ru1": 1.24, "C2": -0.01, "C6": 0.54, "O7": -1.05, "C8": -0.1, "C10": 0.53, "C11": -0.12, "O15": -1.07, "C16": 0.02, "C20": 0.72, "O21": -1.08, "C22": -0.05, "C24": 0.75, "C25": 0.02, "O29": -1.05, "C30": 0.96, "O31": -1.1, "C32": 0.61, "O33": -1.08}, "work_function_eV": {"the_layer_alone": 5.69, "with_it": 4.38}, "wavenumbers_cm-1": "813i 44 49 58 66 69 78 100 102 112 117 121 143 154 164 193 198 226 228 246 253 264 267 284 300 304 329 356 376 404 409 414 431 439 444 459 508 520 538 542 556 568 600 604 625 649 672 679 772 805 853 880 900 929 939 960 978 1001 1010 1015 1020 1077 1089 1118 1182 1224 1259 1267 1284 1338 1342 1348 1368 1386 1396 1410 1420 1425 1427 1442 1451 1511 1540 1555 1697 1992 2617 2938 2943 2953 2979 3006 3013 3043 3052 3054 3057 3062 3116", "to_the_nearest_spectators_Å": ["H13–O(l) 2.54", "H5–O(l) 2.59", "H27–O(l) 2.59"], "structure_Å": "Ru1 0.00 0.00 2.77; C2 4.21 0.44 2.58; H3 3.94 1.01 3.49; H4 5.03 -0.25 2.79; H5 4.60 1.27 1.91; C6 2.97 -0.25 2.08; O7 1.90 0.57 1.97; C8 2.93 -1.67 2.11; H9 3.81 -2.17 2.53; C10 1.73 -2.49 1.99; C11 1.79 -3.91 2.28; H12 1.85 -5.00 1.33; H13 0.86 -4.29 2.74; H14 2.70 -4.23 2.80; O15 0.51 -1.90 1.92; C16 2.14 -1.96 6.00; H17 2.36 -1.10 6.65; H18 3.05 -2.16 5.41; H19 1.92 -2.83 6.63; C20 1.00 -1.62 5.09; O21 1.26 -0.65 4.28; C22 -0.20 -2.33 5.15; H23 -0.25 -3.16 5.84; C24 -1.37 -2.01 4.44; C25 -2.60 -2.87 4.59; H26 -3.50 -2.25 4.61; H27 -2.67 -3.51 3.69; H28 -2.55 -3.51 5.48; O29 -1.54 -1.03 3.63; C30 -0.28 1.62 3.60; O31 -0.42 2.62 4.15; C32 -1.74 0.58 1.74; O33 -2.89 0.73 2.12; Ru(s) -0.79 0.69 0.06; Ru(s) 1.87 0.73 -0.13; Ru(s) 3.23 -1.58 -0.07; Ru(s) 1.88 -3.95 -0.01; Ru(s) 0.50 -1.65 -0.16; Ru(s) -3.51 0.70 -0.11; O(l) -0.76 -5.55 1.25; O(l) 4.65 3.75 1.19; O(l) -2.26 -3.16 1.16"}}, "notes": ["In RPBE the reactant lies above the free molecule at this structure, so barriers and rates from that state mean little there."], "doubts": ["The barrier to getting through the layer from the gas has no estimate here, and may be what limits this step."], "run_times": ["a search for a fragment's layers with the learned potential PET-MAD (137 atoms): 3,325 s on 16 vCPUs (AMD EPYC).", "anneals by molecular dynamics, and relaxations with a learned potential, and not DFT (108 atoms): 91 s on one shared H100.", "relaxations with a learned potential, and not DFT (108 atoms): 1 s on one shared H100.", "rev-vdW-DF2 relaxation of a slab in our DFT code, 4 runs (108 atoms): 76 to 169 s each on 16 vCPUs (AMD EPYC).", "rev-vdW-DF2 single point on a slab in our DFT code, with a search for lower electronic states, 4 runs (108 to 141 atoms): 48 to 1,080 s each on 16 vCPUs (AMD EPYC).", "a search for a fragment's poses with the learned potential PET-MAD (133 atoms): 1,183 s on 16 vCPUs (AMD EPYC).", "a search for a step's saddles with the learned potential PET-MAD, 2 runs (133 to 141 atoms): 870 to 1,460 s each on 16 vCPUs (AMD EPYC).", "a search for a fragment's poses among spectators with the learned potential PET-MAD (141 atoms): 571 s on 16 vCPUs (Intel Xeon).", "rev-vdW-DF2 search for a saddle and its ends in our DFT code, with the learned potential PET-MAD choosing the steps (141 atoms): 2,033 s on 16 vCPUs (AMD EPYC).", "r²SCAN+rVV10 single point on a slab in our DFT code, with a search for lower electronic states, 2 runs (108 to 141 atoms): 284 to 742 s each on 16 vCPUs (AMD EPYC, Intel Xeon).", "optB88-vdW single point on a slab in our DFT code, with a search for lower electronic states, 2 runs (108 to 141 atoms): 93 to 327 s each on 16 vCPUs (AMD EPYC, Intel Xeon).", "RPBE single point on a slab in our DFT code, with a search for lower electronic states, 2 runs (108 to 141 atoms): 75 to 220 s each on 16 vCPUs (AMD EPYC).", "rev-vdW-DF2 force constants of an adsorbate by finite differences in our DFT code, 6 runs (141 atoms): 1,328 to 3,331 s each on 16 vCPUs (AMD EPYC, Intel Xeon)."]}